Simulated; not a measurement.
{"formula": "Mg8Zn2Ga", "space_group": "C2/m", "property": "plasma frequency and Fermi velocity", "method": {"name": "r²SCAN", "program": "The DFT code and BoltzTraP2 26.3.1", "known_error": "In our tests on 28 metals, its plasma frequencies missed the measured ones by 13% in the median and were mostly too high, most of all in the magnets Fe and FeSn, at 1.7 and 2.6 times the measured."}, "notes": ["BoltzTraP2 interpolated the bands from 2071 irreducible k-points. The sums over the Fermi surface are at 300 K, without spin–orbit coupling. The plasma frequency is Drude's, unscreened. All electrons are taken to have one mean free path λ, which isn't calculated. Correlations that make electrons heavier are left out."], "values": {"plasma_frequency_eV": 5.61, "rms_fermi_velocity_1e5_m_per_s": 8.79, "resistivity_times_mean_free_path_1e-16_ohm_m2": 14.5, "lowest_plasma_frequency_eV": 5.54, "highest_plasma_frequency_eV": 5.71, "resistivity_times_mean_free_path_along_best_axis_1e-16_ohm_m2": 14.1, "resistivity_times_mean_free_path_along_worst_axis_1e-16_ohm_m2": 14.7}, "structure": {"cell": {"a": 15.488, "b": 4.575, "c": 6.766, "beta": 113.35}, "sites": [["Mg", "4i", 0.1005, 0, 0.4512], ["Mg", "4i", 0.1704, 0, 0.9344], ["Mg", "4i", 0.3137, 0, 0.7316], ["Mg", "4i", 0.4757, 0, 0.2316], ["Zn", "4i", 0.3171, 0, 0.3267], ["Ga", "2a", 0, 0, 0]], "relaxed_in": "r²SCAN", "starting_structure": "a calculated one from the Alexandria database"}, "ground_state": {"method": "r²SCAN", "program": "dft", "energy_above_hull_meV_per_atom": 33, "magnetic_order": "none"}, "notes_on_the_results": {"notes": ["The plasma frequency is 5.71 eV at 7° from the normal to the bc plane, 5.59 along b and 5.54 at 7° from c, with a root mean square of 5.61. On their own k-mesh, these sums have 0.31 states per eV and atom at the Fermi level.", "The resistivity times λ is 14.1 × 10⁻¹⁶ Ω m² at 9° from a, 14.6 at 9° from the normal to the ab plane and 14.7 along b, with a harmonic mean of 14.5."]}, "run_times": {"this_property": ["r²SCAN single point with band energies, 7 runs (11 atoms, 192 k-points): from 10 s (bands at 102 k-points) to 47 s (bands at 2,071 k-points) on 16 vCPUs (AMD EPYC), summing to 2.1 min.", "BoltzTraP2, band interpolation and Boltzmann transport, 4 runs (11 atoms, 8 bands): from 11 s (102 irreducible k-points) to 32 s (2,071 irreducible k-points) on 4 vCPUs (Intel Xeon), summing to 70 s.", "Together these used 38 vCPU-minutes."]}}